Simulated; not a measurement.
{"series": "Hf0.5Zr0.5O2 with 2 X on cation sites and 3 anion vacancies, in a cell of 32 formula units, stress-free", "what_changes": "the element X", "about": "These values are gathered from the members' own records, and the series may have further members that aren't given here. A pair of members is compared in the methods that have both. The methods disagree on it if two put it in opposite orders, each by more than any stated margin, and it's otherwise too close to tell if one is within that margin. Signs are counted likewise. A percentage is null where the mean size is within the margin. Agreement between methods doesn't show that they're right.", "quantities": [{"quantity": "the monoclinic (P2₁/c) phase's energy over the polar phase's, in meV per formula unit", "methods_and_checks": ["DFT, from structures that the learned potential PET-MAD proposed. Each semilocal functional has its own relaxations, and any other method is a single point on those of r²SCAN+rVV10. The nearest checks against measurements follow, for r²SCAN+rVV10. The tetragonal phase's energy over the monoclinic's at 0 K, against the heats of that change in hot HfO2 and ZrO2: 28% too high on 2 values (mark 30%); the change is 98% off. This missed our marks. Whether the dopants with which one lab found a high remanent polarisation (Y, La, Sr, Ba, Nd, Sm and Er) favour polar over monoclinic HfO2, at 6.25%, more than those with a low one (Al, Ga, In, Mg, Co and Ni): 42 of 42 pairs go the right way. This met our marks. The order within either group wasn't tested. Which way HfO2's phases move with more Y, Sr, Ba, Mg or Ce, against experiment: 5 of 6 go the right way. This met our marks. The wrong one is Mg's."], "members": [{"member": "Li", "note": "The polar phase isn't kept in LDA. Its own record lists a doubt. The cell that is listed as the polar phase is strongly distorted, and lies 28% of the way to the tetragonal phase.", "r²SCAN": -45.0, "PBEsol": -45.3, "HSE06": -56.2}, {"member": "Na", "note": "The polar phase isn't kept in LDA.", "r²SCAN": -55.6, "PBEsol": -53.8, "HSE06": -67.2}, {"member": "K", "note": "Its own record lists a doubt. Of two searches for the stress-free polar phase, before any neutral vacancy was added, the less distorted cell was kept, which lay 10% of the way to another phase or variant. The other, at 27%, was 7 meV per formula unit lower in r²SCAN+rVV10.", "r²SCAN": -41.3, "PBEsol": -41.4, "LDA": -29.6, "HSE06": -52.9}, {"member": "Ag", "r²SCAN": -44.7, "PBEsol": -46.7, "LDA": -34.3, "HSE06": -55.7}]}, {"quantity": "the tetragonal (P4₂/nmc) phase's energy over the polar phase's, in meV per formula unit", "methods_and_checks": ["DFT, from structures that the learned potential PET-MAD proposed. Each semilocal functional has its own relaxations, and any other method is a single point on those of r²SCAN+rVV10. The nearest checks against measurements follow, for r²SCAN+rVV10. The tetragonal phase's energy over the monoclinic's at 0 K, against the heats of that change in hot HfO2 and ZrO2: 28% too high on 2 values (mark 30%); the change is 98% off. This missed our marks. Whether the dopants with which one lab found a high remanent polarisation (Y, La, Sr, Ba, Nd, Sm and Er) favour polar over monoclinic HfO2, at 6.25%, more than those with a low one (Al, Ga, In, Mg, Co and Ni): 42 of 42 pairs go the right way. This met our marks. The order within either group wasn't tested. Which way HfO2's phases move with more Y, Sr, Ba, Mg or Ce, against experiment: 5 of 6 go the right way. This met our marks. The wrong one is Mg's."], "members": [{"member": "Li", "note": "The polar phase isn't kept in LDA. In r²SCAN+rVV10 the tetragonal cell is nearer to the cubic phase than to the tetragonal one. Its own record lists a doubt. The cell that is listed as the polar phase is strongly distorted, and lies 28% of the way to the tetragonal phase. The cell that is listed as tetragonal is so only on average. It has distorted with the cell's own period, and only 48% of the Hf and Zr that could have eight bonds keep them. An undistorted tetragonal phase would lie higher.", "r²SCAN": -28.1, "PBEsol": -30.6, "HSE06": -30.9}, {"member": "Na", "note": "The polar phase isn't kept in LDA. Its own record lists a doubt. The cell that is listed as tetragonal is so only on average. It has distorted with the cell's own period, and only 53% of the Hf and Zr that could have eight bonds keep them. An undistorted tetragonal phase would lie higher.", "r²SCAN": -50.7, "PBEsol": -49.8, "HSE06": -48.9}, {"member": "K", "note": "Its own record lists a doubt. Of two searches for the stress-free polar phase, before any neutral vacancy was added, the less distorted cell was kept, which lay 10% of the way to another phase or variant. The other, at 27%, was 7 meV per formula unit lower in r²SCAN+rVV10. The cell that is listed as tetragonal is so only on average. It has distorted with the cell's own period, and only 43% of the Hf and Zr that could have eight bonds keep them. An undistorted tetragonal phase would lie higher.", "r²SCAN": -51.8, "PBEsol": -53.3, "LDA": -63.8, "HSE06": -56.8}, {"member": "Ag", "note": "Its own record lists a doubt. The cell that is listed as tetragonal is so only on average. It has distorted with the cell's own period, and only 48% of the Hf and Zr that could have eight bonds keep them. An undistorted tetragonal phase would lie higher.", "r²SCAN": -16.4, "PBEsol": -17.1, "LDA": -22.3, "HSE06": -21.9}]}, {"quantity": "the polar phase's gap, in eV", "methods_and_checks": ["DFT, from structures that the learned potential PET-MAD proposed. Each semilocal functional has its own relaxations, and any other method is a single point on those of r²SCAN+rVV10. The gap counts a defect's level. The nearest checks against measurements follow. The HSE06 gap, against a film of Hf0.5Zr0.5O2: 6% too high on 1 value (mark 10%). This met our marks."], "members": [{"member": "Li", "note": "The polar phase isn't kept in LDA. Its own record lists a doubt. The cell that is listed as the polar phase is strongly distorted, and lies 28% of the way to the tetragonal phase.", "r²SCAN+rVV10": 4.36, "r²SCAN": 4.39, "PBEsol": 3.87, "HSE06": 5.51}, {"member": "Na", "note": "The polar phase isn't kept in LDA.", "r²SCAN+rVV10": 4.15, "r²SCAN": 4.19, "PBEsol": 3.68, "HSE06": 5.29}, {"member": "K", "note": "Its own record lists a doubt. Of two searches for the stress-free polar phase, before any neutral vacancy was added, the less distorted cell was kept, which lay 10% of the way to another phase or variant. The other, at 27%, was 7 meV per formula unit lower in r²SCAN+rVV10.", "r²SCAN+rVV10": 3.9, "r²SCAN": 3.96, "PBEsol": 3.52, "LDA": 3.46, "HSE06": 5.05}, {"member": "Ag", "r²SCAN+rVV10": 2.85, "r²SCAN": 2.9, "PBEsol": 2.41, "LDA": 2.4, "HSE06": 3.98}], "agreement": {"margin": 0.03, "all methods": {"on_each_member's_sign": {"agree": 4, "disagree": 0}, "on_each_pair's_order": {"agree": 6, "disagree": 0}}, "r²SCAN against r²SCAN+rVV10": {"on_each_member's_sign": {"agree": 4, "disagree": 0}, "on_each_pair's_order": {"agree": 6, "disagree": 0}, "mean_difference": 0.045, "mean_absolute_difference_as_percent_of_the_mean_size": 1.2, "mean_absolute_difference_in_changes_between_members_as_percent_of_their_mean_size": 2.1}, "PBEsol against r²SCAN+rVV10": {"on_each_member's_sign": {"agree": 4, "disagree": 0}, "on_each_pair's_order": {"agree": 6, "disagree": 0}, "mean_difference": -0.445, "mean_absolute_difference_as_percent_of_the_mean_size": 11.7, "mean_absolute_difference_in_changes_between_members_as_percent_of_their_mean_size": 7.5}, "HSE06 against r²SCAN+rVV10": {"on_each_member's_sign": {"agree": 4, "disagree": 0}, "on_each_pair's_order": {"agree": 6, "disagree": 0}, "mean_difference": 1.14, "mean_absolute_difference_as_percent_of_the_mean_size": 29.9, "mean_absolute_difference_in_changes_between_members_as_percent_of_their_mean_size": 1.5}, "LDA against r²SCAN+rVV10": {"on_each_member's_sign": {"agree": 2, "disagree": 0}, "on_each_pair's_order": {"agree": 1, "disagree": 0}, "mean_difference": -0.445, "mean_absolute_difference_as_percent_of_the_mean_size": 13.2, "mean_absolute_difference_in_changes_between_members_as_percent_of_their_mean_size": 1.0}}}, {"quantity": "the barrier to uniform reversal by the tetragonal structure, in meV per formula unit", "methods_and_checks": ["DFT, from structures that the learned potential PET-MAD proposed. Each semilocal functional has its own relaxations, and any other method is a single point on those of r²SCAN+rVV10. A barrier is its top over the starting state, so it leaves out the larger climb from any lower structure on the way. Barriers have no measured values. The nearest checks against measurements follow, for r²SCAN+rVV10. The steepest slope of a uniform reversal's energy against its polarisation, on the route where it's least, against the coercive fields along c of (111) HfO2 films with Ce, Y or Zr: 7.7 times as large on 5 values (mark 50%). This missed our marks. Films switch by nuclei and moving walls."], "members": [{"member": "Li", "note": "The polar phase isn't kept in LDA. Its own record lists a doubt. The cell that is listed as the polar phase is strongly distorted, and lies 28% of the way to the tetragonal phase.", "r²SCAN": 16.0, "PBEsol": 15.2, "HSE06": 13.2}, {"member": "Na", "note": "No value, as the reversed state relaxed to a structure nearer to the tetragonal phase."}, {"member": "K", "note": "No value, as the reversed state relaxed to a structure nearer to the tetragonal phase."}, {"member": "Ag", "note": "Its own record lists a doubt. In LDA, the reversed state of the route by the tetragonal structure relaxed to a structure nearer to the tetragonal phase. In r²SCAN+rVV10 the band by the tetragonal structure passes through a structure 22 meV per formula unit below both polar states. The barrier that is given counts from the start, and the climb out of that structure is larger.", "r²SCAN+rVV10": 17.1, "r²SCAN": 15.6, "PBEsol": 18.3, "HSE06": 12.7}]}, {"quantity": "the barrier to uniform reversal across the cation planes, in meV per formula unit", "methods_and_checks": ["DFT, from structures that the learned potential PET-MAD proposed. Each semilocal functional has its own relaxations, and any other method is a single point on those of r²SCAN+rVV10. A barrier is its top over the starting state, so it leaves out the larger climb from any lower structure on the way. Barriers have no measured values. The nearest checks against measurements follow, for r²SCAN+rVV10. The steepest slope of a uniform reversal's energy against its polarisation, on the route where it's least, against the coercive fields along c of (111) HfO2 films with Ce, Y or Zr: 7.7 times as large on 5 values (mark 50%). This missed our marks. Films switch by nuclei and moving walls."], "members": [{"member": "Li", "note": "The polar phase isn't kept in LDA. Its own record lists a doubt. The cell that is listed as the polar phase is strongly distorted, and lies 28% of the way to the tetragonal phase.", "r²SCAN": 174.1, "PBEsol": 163.5, "HSE06": 187.0}, {"member": "Na", "note": "No value, as the reversed state distorted past our own limits for counting it as that phase, or changed its variant."}, {"member": "K", "note": "No value, as the reversed state distorted past our own limits for counting it as that phase, or changed its variant."}, {"member": "Ag", "r²SCAN+rVV10": 171.6, "r²SCAN": 178.1, "PBEsol": 166.9, "LDA": 170.3, "HSE06": 191.4}]}, {"quantity": "the barrier on the lowest free path found, in meV per formula unit", "methods_and_checks": ["DFT, from structures that the learned potential PET-MAD proposed. Each semilocal functional has its own relaxations, and any other method is a single point on those of r²SCAN+rVV10. A barrier is its top over the starting state, so it leaves out the larger climb from any lower structure on the way. On a free path the rows of atoms needn't reverse in step, so its barrier depends on the cell's size. The main method is r²SCAN+rVV10. The other methods have only the saddle that is highest in the main one. Barriers have no measured values. The nearest checks against measurements follow, for r²SCAN+rVV10. The steepest slope of a uniform reversal's energy against its polarisation, on the route where it's least, against the coercive fields along c of (111) HfO2 films with Ce, Y or Zr: 7.7 times as large on 5 values (mark 50%). This missed our marks. Films switch by nuclei and moving walls."], "members": [{"member": "Li", "note": "The polar phase isn't kept in LDA. Not every route had a reversed state to search towards. Its own record lists a doubt. The cell that is listed as the polar phase is strongly distorted, and lies 28% of the way to the tetragonal phase.", "r²SCAN": 11.4, "PBEsol": 11.6, "HSE06": 10.2}, {"member": "Na", "note": "No value, for a reason that its own record gives."}, {"member": "K", "note": "No value, for a reason that its own record gives."}, {"member": "Ag", "note": "Its rows are in step at its top. Not every route had a reversed state to search towards.", "r²SCAN+rVV10": 15.6, "r²SCAN": 13.7, "PBEsol": 14.2, "LDA": 14.1, "HSE06": 11.0}]}, {"quantity": "the polarisation that reverses by the tetragonal structure, in μC/cm²", "methods_and_checks": ["DFT, from structures that the learned potential PET-MAD proposed. Each semilocal functional has its own relaxations, and any other method is a single point on those of r²SCAN+rVV10. The nearest checks against measurements follow, for r²SCAN+rVV10. The polarisation by the tetragonal route, against spontaneous ones inferred from Y-doped HfO2 films: 12% off on 3 values (mark 20%). This met our marks. That polarisation, against √3 times the remanent one of (111) HfO2 films with Ce, Y or Zr: 2.1 times as large on 5 values (mark 20%); the changes are 46% off; 2 of 2 go the right way. This missed our marks. A remanent value counts only the part of a film that is polar and switches."], "members": [{"member": "Li", "note": "The polar phase isn't kept in LDA. Its own record lists a doubt. The cell that is listed as the polar phase is strongly distorted, and lies 28% of the way to the tetragonal phase.", "r²SCAN": 36.9, "PBEsol": 38.9}, {"member": "Na", "note": "No value, as the reversed state relaxed to a structure nearer to the tetragonal phase."}, {"member": "K", "note": "No value, as the reversed state relaxed to a structure nearer to the tetragonal phase."}, {"member": "Ag", "note": "Its own record lists a doubt. In LDA, the reversed state of the route by the tetragonal structure relaxed to a structure nearer to the tetragonal phase.", "r²SCAN+rVV10": 35.2, "r²SCAN": 33.3, "PBEsol": 37.9}]}, {"quantity": "the polarisation that reverses across the cation planes, in μC/cm²", "methods_and_checks": ["DFT, from structures that the learned potential PET-MAD proposed. Each semilocal functional has its own relaxations, and any other method is a single point on those of r²SCAN+rVV10. The nearest checks against measurements follow, for r²SCAN+rVV10. The polarisation by the tetragonal route, against spontaneous ones inferred from Y-doped HfO2 films: 12% off on 3 values (mark 20%). This met our marks. That polarisation, against √3 times the remanent one of (111) HfO2 films with Ce, Y or Zr: 2.1 times as large on 5 values (mark 20%); the changes are 46% off; 2 of 2 go the right way. This missed our marks. A remanent value counts only the part of a film that is polar and switches."], "members": [{"member": "Li", "note": "The polar phase isn't kept in LDA. Its own record lists a doubt. The cell that is listed as the polar phase is strongly distorted, and lies 28% of the way to the tetragonal phase.", "r²SCAN": 71.3, "PBEsol": 70.5}, {"member": "Na", "note": "No value, as the reversed state distorted past our own limits for counting it as that phase, or changed its variant."}, {"member": "K", "note": "No value, as the reversed state distorted past our own limits for counting it as that phase, or changed its variant."}, {"member": "Ag", "r²SCAN+rVV10": 65.9, "r²SCAN": 66.4, "PBEsol": 65.3, "LDA": 66.1}]}]}